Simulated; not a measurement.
{"material": "amorphous SiO₂/largely crystalline HfO₂ with an oxide layer of 75% Zr and 25% Gd", "family": "dipole layers between amorphous silica and largely crystalline hafnia", "design": {"dopant": "Gd", "codopant": "Zr", "share": 75}, "added_cations_1e14_per_cm2": {"Gd": 1.81, "Zr": 5.44}, "method": "Learned potentials made this structure. NEP89 quenched the two films, and PET-MAD relaxed them, and then, with every mass set to 25 u, melted the middle of the stack at 5000 K, held it at 3200 K for 4.5 ps, cooled it to 1400 K in 9 ps and then to 100 K, and relaxed it. r²SCAN in VASP at 420 eV (PAW, Γ point, dipole correction) then relaxed it for up to 12 steps, towards 0.12 eV/Å. Atoms tagged 0 stayed where the potentials put them, and those tagged 2 moved as one body. A threshold shift is the vacuum step of a blank, which is the same stack with a layer of HfO₂, less this stack's. The learned potential is poor for open 4f shells, so it melted Y in place of Gd, and only the DFT relaxation tells the two apart. There Gd is trivalent, with its 4f electrons held in the core, so their levels are left out of the gap. Our DFT code has no PAW file of Eu, Gd or Yb with 4f in the core, so VASP calculated these cells. The undoped ones are our DFT code's.", "check_against_measurements": "This method missed its check: for six elements, differences between mean shifts were 0.32 V off, where 0.25 was allowed and predicting no change gives 0.44. That supports a large change's direction, and not its size. The other quantities are unchecked. Measured with Gd alone, in other stacks: about −0.35 V from a cap of unknown dose, though +0.11 V without the gate's silicon overlayer (Caraveo-Frescas et al., Applied Physics Letters, 2012). No measured shift was compared for Zr.", "limits": "There is no silicon channel, gate metal or fixed charge, and the layer was put at the interface by hand. The potentials have no explicit long-range electrostatics. PET-MAD's energies favour large dipoles more than r²SCAN's do, so it probably exaggerates differences between layers. The slab's free faces can set its gap. The melt's height is fixed by an assumed volume for each oxide, which the added thickness mostly repeats.", "note": "This is one small glass. Its step scatters from glass to glass by 0.6 to 1.2 V, depending on the layer, so only the mean of many is a prediction. A state's shares are of its weight inside VASP's PAW spheres, and another division would give other shares.", "zero_of_the_shifts": "The blank only adds HfO₂ to HfO₂, which should shift nothing, yet its vacuum step lies 0.26 ± 0.05 V from that of the stack with no layer, for an unknown cause. So the zero of these shifts is unsure by about that much, and those from the blank were mostly more negative than the measured ones. This layer's mean shift is negative from the blank and positive from the stack with no layer, so the calculation doesn't show which way it moves a threshold.", "threshold_shift_of_all_cells_V": {"mean": -0.094, "standard_error": 0.072, "cells": 128, "mean_from_the_stack_with_no_layer": 0.171}, "r2SCAN": {"vacuum_step_hafnia_less_silica_eV": -1.146, "slab_gap_eV": 4.162, "highest_filled_state_shares": {"Si": 0.0, "O": 0.89, "Hf": 0.04, "Zr": 0.01, "Gd": 0.06}, "lowest_empty_state_shares": {"Si": 0.01, "O": 0.1, "Hf": 0.11, "Zr": 0.78, "Gd": 0.0}, "threshold_shift_V": -0.706, "largest_force_left_eV_per_angstrom": 0.72, "dopants": {"Gd": {"effective_coordination_number": 4.49, "oxygen_bond_angstrom": 2.23, "share_of_its_oxygens_on_Si": 0.22, "share_of_its_oxygens_on_Hf": 0.56}, "Zr": {"effective_coordination_number": 5.73, "oxygen_bond_angstrom": 2.136, "share_of_its_oxygens_on_Si": 0.29, "share_of_its_oxygens_on_Hf": 0.68}}, "Si_O_Si_bridges": 42, "oxygens_on_one_Si": 12, "O_O_bonds": 0}, "structure_from_the_learned_potentials": {"cell_angstrom": [10.5, 10.5, 29.0], "elements": "Si Si Si O O O O O Si O O O O O O O O O Si O Si O O O Si O O O O O Si O Si O O Si Si O Si Si Si O O O Si O O O Si O O Si O Si Si O O O O O O O O Si O O O Si Si O Si Si Hf O O Hf Hf O Hf O O O O O O Hf O Hf O Hf Hf O O Hf Hf O O O O Hf O O Hf O O O O Hf Hf Hf O Hf O O O O O Hf O O O O O Hf O Hf Hf O Hf O O O Hf O Hf O O O O O Hf O O O Zr Zr O O O Gd O O Gd O Zr O O Zr O Zr O O O Zr O O O", "tags": "10100011001001011011010010101011010110001111011001101101000110010101100012212221222112122222121212221112112111221111212111212122111122222121112111111111111111111111111", "positions_angstrom": [[6.577, 7.859, 11.019], [5.356, 6.507, 5.875], [5.372, 1.91, 9.216], [4.18, 5.397, 5.714], [1.628, 4.806, 5.642], [1.114, 8.47, 7.809], [4.32, 2.958, 9.859], [3.799, 4.202, 12.236], [8.049, 5.33, 6.087], [6.78, 2.412, 8.54], [10.484, 4.717, 12.037], [6.089, 2.103, 6.023], [2.906, 4.525, 7.938], [1.066, 8.78, 14.629], [0.042, 10.028, 6.01], [7.754, 1.744, 12.35], [5.715, 8.177, 12.324], [6.75, 5.894, 5.282], [3.009, 5.586, 9.167], [7.903, 8.827, 10.83], [1.043, 8.726, 6.217], [5.638, 8.039, 9.702], [2.514, 9.02, 5.658], [9.442, 9.755, 8.343], [0.432, 1.762, 9.642], [4.476, 9.098, 7.561], [3.74, 9.248, 14.584], [7.927, 3.803, 6.595], [1.138, 8.162, 17.111], [8.487, 1.21, 6.792], [0.367, 4.681, 10.459], [1.997, 2.851, 13.436], [0.017, 8.71, 8.967], [9.656, 7.476, 12.304], [3.513, 2.834, 6.001], [1.385, 1.584, 12.541], [9.185, 1.168, 11.952], [0.571, 7.324, 5.556], [4.574, 1.642, 6.374], [4.758, 7.742, 8.395], [2.245, 9.919, 14.66], [1.511, 1.334, 10.902], [5.891, 1.091, 10.535], [5.229, 1.854, 13.054], [0.358, 5.767, 5.995], [0.711, 3.331, 9.659], [0.216, 9.171, 10.512], [5.62, 6.753, 7.458], [9.351, 6.058, 8.521], [1.652, 5.619, 10.082], [9.375, 5.06, 9.806], [4.083, 9.208, 5.98], [4.371, 5.43, 10.063], [9.392, 8.848, 11.487], [9.804, 0.37, 7.214], [9.626, 7.423, 9.25], [4.896, 7.964, 5.256], [0.142, 5.61, 7.616], [4.504, 1.344, 7.979], [9.497, 1.373, 10.348], [1.12, 1.377, 18.144], [0.369, 1.413, 7.919], [4.37, 0.25, 5.556], [4.702, 4.118, 10.94], [9.456, 5.36, 5.26], [9.596, 7.358, 16.034], [3.315, 7.041, 8.561], [0.723, 7.557, 15.616], [6.253, 2.024, 11.84], [8.207, 6.273, 7.407], [3.06, 4.377, 6.315], [7.349, 2.369, 7.004], [4.069, 3.21, 13.962], [9.869, 5.082, 23.688], [6.373, 7.889, 23.743], [8.221, 10.037, 19.653], [1.123, 9.04, 23.312], [9.871, 10.332, 23.689], [8.12, 3.789, 23.317], [6.227, 3.633, 11.384], [1.121, 7.57, 21.922], [1.12, 5.046, 21.73], [2.87, 5.082, 23.684], [6.344, 8.99, 19.789], [6.398, 1.048, 16.476], [2.871, 1.206, 22.214], [4.793, 3.546, 17.654], [8.123, 9.039, 23.317], [6.368, 2.639, 23.744], [6.37, 1.203, 22.219], [1.121, 3.79, 23.312], [8.119, 2.318, 21.93], [0.588, 3.37, 16.447], [2.872, 6.456, 22.214], [8.127, 4.728, 19.515], [4.63, 10.295, 21.731], [6.263, 0.991, 19.944], [2.872, 7.892, 23.739], [4.626, 5.046, 21.732], [4.622, 3.79, 23.314], [2.696, 3.651, 19.078], [2.866, 6.123, 20.09], [1.156, 10.496, 19.636], [8.122, 7.569, 21.928], [3.41, 6.837, 16.257], [8.209, 0.869, 18.196], [8.12, 5.043, 21.734], [2.854, 7.362, 18.166], [9.942, 7.384, 18.305], [4.494, 5.196, 16.38], [4.624, 7.57, 21.926], [9.869, 1.204, 22.216], [2.632, 9.004, 19.361], [9.95, 3.684, 19.336], [6.267, 6.42, 16.382], [6.606, 6.269, 20.014], [8.12, 10.294, 21.734], [6.371, 2.152, 18.206], [6.37, 5.08, 23.691], [9.848, 0.9, 20.165], [4.619, 6.114, 18.351], [9.814, 6.214, 20.06], [1.12, 10.295, 21.73], [9.784, 2.218, 17.576], [9.874, 7.891, 23.74], [4.512, 10.129, 19.572], [4.625, 9.04, 23.314], [1.119, 2.319, 21.923], [1.101, 4.767, 19.676], [9.538, 1.186, 15.966], [4.107, 1.821, 15.51], [9.242, 4.663, 14.504], [6.372, 6.453, 22.218], [4.622, 2.32, 21.924], [9.87, 6.455, 22.216], [6.372, 10.33, 23.693], [2.872, 10.332, 23.682], [5.192, 4.785, 14.581], [2.869, 2.642, 23.738], [4.679, 8.783, 17.852], [4.455, 4.591, 19.63], [2.912, 0.897, 20.195], [9.872, 2.641, 23.741], [10.121, 9.0, 19.463], [2.794, 2.28, 17.055], [0.769, 4.186, 14.662], [4.32, 0.965, 18.011], [6.251, 9.185, 15.429], [2.888, 3.994, 15.694], [8.072, 10.209, 16.177], [1.11, 6.074, 18.2], [9.345, 10.14, 12.468], [5.388, 7.587, 14.284], [8.116, 8.673, 17.953], [8.158, 5.854, 15.749], [7.56, 6.617, 14.046], [1.95, 0.293, 13.319], [6.386, 7.48, 18.4], [8.299, 6.093, 17.963], [4.724, 10.388, 16.12], [1.098, 6.12, 14.971], [6.319, 3.7, 19.733], [7.952, 3.437, 17.72], [8.672, 5.814, 12.466], [2.388, 0.23, 16.078], [10.313, 1.954, 12.815], [7.251, 6.359, 11.218]]}, "structure_after_r2SCAN": {"cell_angstrom": [10.5, 10.5, 29.0], "elements": "Si Si Si O O O O O Si O O O O O O O O O Si O Si O O O Si O O O O O Si O Si O O Si Si O Si Si Si O O O Si O O O Si O O Si O Si Si O O O O O O O O Si O O O Si Si O Si Si Hf O O Hf Hf O Hf O O O O O O Hf O Hf O Hf Hf O O Hf Hf O O O O Hf O O Hf O O O O Hf Hf Hf O Hf O O O O O Hf O O O O O Hf O Hf Hf O Hf O O O Hf O Hf O O O O O Hf O O O Zr Zr O O O Gd O O Gd O Zr O O Zr O Zr O O O Zr O O O", "tags": "10100011001001011011010010101011010110001111011001101101000110010101100012212221222112122222121212221112112111221111212111212122111122222121112111111111111111111111111", "positions_angstrom": [[6.644, 7.84, 10.88], [5.356, 6.507, 5.875], [5.403, 1.854, 9.217], [4.18, 5.397, 5.714], [1.628, 4.806, 5.642], [1.114, 8.47, 7.809], [4.421, 2.88, 10.029], [4.293, 4.41, 12.415], [8.049, 5.33, 6.087], [6.78, 2.412, 8.54], [10.563, 4.547, 11.99], [6.089, 2.103, 6.023], [2.906, 4.525, 7.938], [0.808, 8.436, 14.178], [0.042, 10.028, 6.01], [7.913, 1.691, 12.327], [5.815, 8.086, 12.204], [6.75, 5.894, 5.282], [3.072, 5.568, 9.167], [7.955, 8.82, 10.753], [1.043, 8.726, 6.217], [5.645, 8.127, 9.643], [2.514, 9.02, 5.658], [9.442, 9.755, 8.343], [0.461, 1.698, 9.563], [4.476, 9.098, 7.561], [3.516, 8.796, 14.208], [7.927, 3.803, 6.595], [0.93, 7.704, 16.596], [8.487, 1.21, 6.792], [0.454, 4.614, 10.423], [2.304, 2.626, 12.865], [0.017, 8.71, 8.967], [9.499, 7.284, 12.248], [3.513, 2.834, 6.001], [1.573, 1.324, 12.234], [9.307, 1.043, 11.935], [0.571, 7.324, 5.556], [4.574, 1.642, 6.374], [4.758, 7.742, 8.395], [2.048, 9.503, 14.3], [1.608, 1.096, 10.606], [6.073, 0.97, 10.41], [5.352, 1.592, 12.797], [0.358, 5.767, 5.995], [0.766, 3.262, 9.645], [0.238, 9.062, 10.535], [5.62, 6.753, 7.458], [9.351, 6.058, 8.521], [1.732, 5.566, 10.104], [9.448, 5.055, 9.826], [4.083, 9.208, 5.98], [4.455, 5.364, 10.019], [9.402, 8.71, 11.487], [9.804, 0.37, 7.214], [9.619, 7.423, 9.22], [4.896, 7.964, 5.256], [0.142, 5.61, 7.616], [4.504, 1.344, 7.979], [9.563, 1.286, 10.326], [0.829, 0.929, 17.631], [0.369, 1.413, 7.919], [4.37, 0.25, 5.556], [4.927, 4.136, 10.973], [9.456, 5.36, 5.26], [9.367, 6.82, 15.545], [3.315, 7.041, 8.561], [0.433, 7.139, 15.101], [6.454, 1.906, 11.697], [8.207, 6.273, 7.407], [3.06, 4.377, 6.315], [7.349, 2.369, 7.004], [4.224, 2.838, 13.782], [9.691, 4.547, 23.14], [6.194, 7.354, 23.196], [8.044, 9.632, 19.101], [0.944, 8.505, 22.765], [9.693, 9.797, 23.142], [7.941, 3.254, 22.769], [6.474, 3.55, 11.29], [0.943, 7.035, 21.374], [0.941, 4.511, 21.182], [2.691, 4.547, 23.136], [6.162, 8.549, 19.299], [6.234, 0.622, 15.951], [2.693, 0.671, 21.666], [4.596, 3.082, 17.271], [7.944, 8.504, 22.769], [6.189, 2.104, 23.197], [6.192, 0.668, 21.671], [0.942, 3.255, 22.764], [7.94, 1.783, 21.383], [0.663, 2.808, 15.858], [2.693, 5.921, 21.666], [7.938, 4.288, 18.992], [4.451, 9.76, 21.184], [6.165, 0.516, 19.408], [2.693, 7.357, 23.192], [4.448, 4.511, 21.184], [4.443, 3.255, 22.766], [2.458, 3.164, 18.549], [2.639, 5.59, 19.575], [0.948, 10.011, 19.089], [7.943, 7.034, 21.38], [3.302, 6.398, 15.807], [8.103, 0.511, 17.648], [7.942, 4.508, 21.186], [2.631, 6.903, 17.641], [9.729, 6.916, 17.726], [4.425, 4.781, 16.088], [4.445, 7.035, 21.378], [9.69, 0.669, 21.669], [2.444, 8.536, 18.825], [9.729, 3.24, 18.691], [6.029, 6.132, 15.981], [6.45, 5.79, 19.515], [7.942, 9.759, 21.186], [6.196, 1.685, 17.673], [6.192, 4.545, 23.143], [9.661, 0.385, 19.665], [4.419, 5.648, 17.96], [9.623, 5.722, 19.516], [0.941, 9.76, 21.182], [9.608, 1.852, 16.898], [9.696, 7.356, 23.192], [4.321, 9.65, 19.052], [4.446, 8.505, 22.767], [0.94, 1.784, 21.375], [0.882, 4.307, 19.13], [9.273, 0.879, 15.302], [3.866, 1.364, 15.094], [9.192, 4.197, 14.222], [6.194, 5.918, 21.67], [4.443, 1.785, 21.377], [9.692, 5.92, 21.668], [6.193, 9.795, 23.145], [2.694, 9.797, 23.135], [5.724, 3.872, 14.798], [2.69, 2.107, 23.19], [4.49, 8.344, 17.373], [4.246, 4.06, 19.145], [2.715, 0.403, 19.651], [9.693, 2.106, 23.194], [9.954, 8.539, 18.863], [2.522, 1.874, 16.593], [0.72, 3.866, 14.062], [4.24, 0.533, 17.568], [6.042, 8.755, 15.029], [2.91, 3.708, 15.213], [7.93, 9.753, 15.613], [0.919, 5.609, 17.661], [9.377, 10.015, 12.474], [5.13, 7.166, 13.938], [7.924, 8.256, 17.468], [7.702, 4.963, 15.382], [7.256, 5.908, 13.646], [1.931, -0.023, 13.0], [6.219, 7.063, 17.92], [8.072, 5.632, 17.443], [4.54, 9.945, 15.721], [1.001, 5.767, 14.46], [6.192, 3.223, 19.188], [7.731, 3.102, 16.978], [8.528, 5.552, 12.176], [2.193, -0.227, 15.735], [10.542, 1.816, 12.673], [7.254, 6.309, 10.851]]}, "run_times": ["melt and quench of 2 cells with the learned potential PET-MAD, 64 runs (167 atoms): 2,199 to 8,080 s each on 4 vCPUs (AMD EPYC, Intel Xeon).", "r²SCAN relaxation in VASP, 128 runs (167 atoms): 835 to 5,429 s each on 16 vCPUs (AMD EPYC, Intel Xeon).", "HSE06 single point in VASP, 4 runs (167 atoms): 1,705 to 3,071 s each on 16 vCPUs (AMD EPYC, Intel Xeon)."]}